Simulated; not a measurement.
{"material": "amorphous Sb₅₆Te₂₈Se₁₆", "family": "selector and phase-change alloys", "design": {"base": "Sb", "second": "Te", "second_percent": 28, "third": "Se", "third_percent": 16, "fourth": null, "fourth_percent": 0}, "nominal_atomic_percent": {"Sb": 56.0, "Se": 16.0, "Te": 28.0}, "method": "One cell of this glass, which learned potentials quenched from the melt and DFT then relaxed. One cell's values scatter about the glass's. The melts were cooled under a load, which was chosen to bring six trial glasses near their measured densities. So fast a quench leaves more disorder than a real glass has, and the composition may really crystallise or unmix. VASP then calculated the cells in r²SCAN+rVV10 at one k-point, without spin. A cell counts as relaxed if no force is over 0.15 eV/Å. A learned potential proposes how the ions follow a strain or a field, and directions in which it slides are pinned. That can leave one cell's modulus a fifth too high. The moduli are Voigt's averages, an upper bound. Neighbours are counted within 0.4 Å of the sum of their covalent radii but not across four-membered rings, and their means are over the atoms. The mean bond length averages each kind of bond's median. The formation energy is from the elements' crystals and molecules, whose runs had their own cutoff and k-meshes, with no correction. The electrons' responses are plain r²SCAN's. The spectrum is of independent electrons on a finer mesh, with the empty bands raised by HSE06's shift. Tauc's line is fitted where α is 100,000 to 400,000 per cm. The index is at 1550 nm, from that spectrum alone. The index leaves out the defects' absorption, below the Tauc gap or under 0.25 eV in r²SCAN. A nearly gapless cell's index can be a fifth from the others'.", "check_against_measurements": {"summary": "Against measurements on chalcogenide films and glasses, this method's mean error, and its root-mean-square error in a change, were: density 3% low and 4% (32 cases, and 1 with no value); Young's modulus 14% low and 20% (32 cases); index 7% high and 11% (18 cases); dielectric constant κ 4% high and 24% (8 cases, and 2 with no value); Tauc gap 22% low and 29% (27 cases). Over amorphous materials of all sorts, they were 1% high and 2% for 50 bond lengths, and 1% high and 13% for 53 coordination numbers. Between like materials the Tauc gap did no better than predicting no change. There were too few cases to judge dielectric constant κ. No formation energy or thermal conductivity was compared.", "properties": {"density": {"bar": "met", "least_change_taken_as_resolved": "10%"}, "Young's modulus": {"bar": "missed, with an error in a change of 20%, against a bar of 13% and 44% for predicting no change", "least_change_taken_as_resolved": "22%"}, "refractive index": {"bar": "missed, with an error in a change of 11%, against a bar of 3.5% and 22% for predicting no change", "least_change_taken_as_resolved": "13%"}, "mean bond length": {"bar": "missed, with an error in a change of 2.7% among films, against a bar of 2% and 22% for predicting no change", "least_change_taken_as_resolved": "4%"}, "mean coordination number": {"bar": "missed, with an error in a change of 13% (15% among films), against a bar of 10% and 69% for predicting no change", "least_change_taken_as_resolved": "17%"}}, "failed": {"Tauc gap, between like materials": "an error in a change of 29%, against a bar of 9% and 24% for predicting no change"}}, "atoms_in_the_cell": {"Sb": 56, "Se": 16, "Te": 28}, "density_g_per_cm3": 5.852, "youngs_modulus_gpa": 23.804, "mean_coordination": 2.84, "mean_bond_length_angstrom": 2.851, "formation_energy_ev_per_atom": -0.003, "refractive_index": 5.116, "tauc_gap_ev": 0.473, "bulk_modulus_gpa": 18.441, "shear_modulus_gpa": 9.263, "hse06_gap_between_levels_at_gamma_ev": 0.339, "failures": ["It gave no response to a field. Its gap in r²SCAN is under 0.25 eV, which is too narrow for a finite field."], "structure_from_the_learned_potential": {"cubic_cell_side_angstrom": 14.654, "positions_angstrom": {"Sb": [[5.559, 2.256, 3.725], [10.811, 1.966, 10.088], [0.478, 10.252, 13.015], [8.529, 12.636, 12.637], [2.06, 2.924, 12.974], [9.368, 14.066, 9.921], [7.006, 1.096, 13.215], [6.885, 9.762, 2.861], [8.324, 13.928, 3.688], [2.652, 14.207, 13.227], [3.102, 11.418, 12.485], [0.975, 5.949, 5.673], [0.14, 11.883, 4.028], [13.001, 10.46, 2.175], [3.147, 0.837, 4.419], [11.968, 14.451, 6.309], [12.608, 8.305, 4.149], [11.852, 3.343, 14.546], [13.585, 7.103, 12.322], [11.765, 5.219, 8.513], [1.53, 6.529, 10.553], [3.847, 5.647, 8.96], [9.481, 5.961, 11.989], [11.512, 10.416, 12.273], [6.853, 12.443, 1.667], [2.734, 11.262, 2.251], [13.597, 12.362, 14.229], [12.472, 4.512, 11.564], [4.913, 0.106, 0.346], [8.011, 8.327, 13.129], [5.878, 3.772, 12.859], [6.008, 3.848, 7.321], [6.808, 6.46, 4.458], [12.554, 8.754, 10.157], [1.516, 9.321, 7.664], [13.556, 14.455, 12.21], [13.192, 0.919, 8.743], [11.665, 3.155, 5.637], [14.181, 0.592, 4.475], [8.806, 4.54, 3.673], [12.508, 14.421, 2.227], [4.485, 4.629, 5.0], [3.772, 7.325, 1.447], [5.173, 0.049, 11.306], [1.524, 13.617, 7.148], [11.028, 2.207, 2.546], [7.208, 3.351, 1.551], [3.412, 7.28, 6.635], [4.838, 11.637, 8.859], [8.918, 10.193, 11.072], [0.311, 5.695, 0.403], [6.219, 7.176, 9.793], [9.091, 8.66, 5.686], [0.278, 11.006, 10.067], [9.474, 6.26, 1.404], [6.426, 13.439, 7.115]], "Se": [[6.119, 12.197, 11.642], [11.523, 9.541, 6.218], [11.428, 5.733, 5.833], [9.118, 4.132, 14.197], [8.757, 0.936, 1.644], [2.48, 9.155, 10.312], [13.581, 3.247, 7.469], [9.847, 3.369, 8.094], [7.412, 5.994, 7.109], [6.108, 6.18, 1.599], [4.129, 2.915, 11.107], [7.71, 10.872, 5.075], [14.602, 3.058, 0.295], [13.614, 3.078, 3.76], [3.064, 11.49, 6.721], [5.581, 8.021, 12.197]], "Te": [[9.409, 12.622, 7.552], [0.384, 3.555, 10.646], [2.124, 5.354, 2.73], [13.522, 12.076, 6.692], [7.594, 4.265, 10.672], [0.753, 9.133, 4.791], [14.422, 6.855, 8.205], [1.741, 13.488, 9.965], [12.201, 5.629, 1.944], [4.523, 13.044, 3.77], [6.939, 0.774, 9.113], [6.101, 9.37, 7.89], [4.024, 0.69, 7.164], [0.689, 9.066, 1.138], [10.873, 12.607, 3.63], [4.161, 9.153, 3.771], [4.494, 10.552, 0.095], [11.125, 0.634, 13.297], [2.087, 3.396, 6.318], [12.359, 12.824, 10.219], [9.134, 11.249, 0.404], [3.572, 2.423, 1.187], [1.119, 13.712, 0.938], [7.639, 2.036, 5.743], [10.052, 7.531, 9.382], [2.776, 5.718, 13.397], [11.552, 8.191, 14.075], [9.884, 8.759, 2.957]]}}, "structure_relaxed_by_dft": {"cubic_cell_side_angstrom": 14.899, "positions_angstrom": {"Sb": [[5.557, 2.286, 3.662], [11.029, 2.03, 10.346], [0.538, 10.414, 13.37], [8.635, 12.823, 12.888], [2.127, 3.163, 13.059], [9.627, 14.308, 10.222], [6.884, 1.18, 13.416], [7.111, 10.161, 2.805], [8.554, 14.295, 3.781], [2.518, 14.533, 13.389], [3.076, 11.699, 12.793], [0.95, 6.044, 5.694], [14.885, 12.128, 4.28], [13.154, 10.676, 2.347], [3.218, 0.841, 4.445], [12.069, 14.818, 6.453], [12.736, 8.43, 4.249], [12.174, 3.256, 0.035], [13.778, 7.304, 12.351], [12.049, 5.362, 8.817], [1.57, 6.69, 10.545], [3.84, 5.708, 8.907], [9.587, 6.241, 12.243], [11.602, 10.585, 12.453], [6.952, 12.874, 1.8], [2.795, 11.487, 2.371], [13.821, 12.564, 14.392], [12.777, 4.615, 11.852], [4.783, 0.15, 0.253], [7.93, 8.514, 13.275], [5.877, 3.886, 13.053], [6.195, 3.901, 7.379], [6.939, 6.407, 4.393], [12.577, 8.969, 10.255], [1.8, 9.443, 7.764], [13.814, 14.523, 12.24], [13.335, 0.944, 8.895], [11.739, 3.357, 5.941], [14.358, 0.783, 4.796], [9.015, 4.532, 3.675], [12.845, 14.515, 2.536], [4.575, 4.67, 5.055], [3.974, 7.468, 1.383], [5.224, 0.108, 11.372], [1.795, 13.632, 7.16], [11.408, 2.093, 2.649], [7.679, 3.029, 1.519], [3.494, 7.261, 6.526], [5.014, 11.794, 9.121], [8.979, 10.414, 11.31], [0.36, 5.809, 0.43], [6.213, 7.215, 9.805], [9.199, 8.678, 5.704], [0.462, 10.842, 10.181], [9.645, 6.222, 1.345], [6.639, 13.643, 7.368]], "Se": [[6.199, 12.565, 11.9], [11.592, 9.655, 6.287], [11.641, 5.922, 6.104], [9.369, 3.931, 14.545], [9.134, 0.748, 1.557], [2.652, 9.277, 10.49], [13.753, 3.307, 7.681], [10.081, 3.572, 8.401], [7.581, 6.062, 7.086], [6.184, 6.196, 1.571], [4.173, 3.1, 11.219], [7.893, 10.949, 5.164], [0.048, 3.216, 0.345], [13.672, 3.176, 3.933], [3.443, 11.534, 6.888], [5.596, 8.123, 12.207]], "Te": [[9.437, 12.819, 7.84], [0.372, 3.708, 10.771], [2.226, 5.583, 2.719], [13.556, 12.407, 6.819], [7.74, 4.393, 10.966], [0.711, 9.541, 5.057], [14.679, 7.129, 8.246], [1.683, 13.395, 9.978], [12.396, 5.652, 1.894], [4.584, 13.281, 3.933], [7.073, 0.801, 9.289], [6.4, 9.583, 8.161], [3.969, 0.666, 7.26], [0.619, 9.337, 1.229], [10.965, 12.812, 3.843], [4.396, 9.302, 3.678], [4.524, 11.002, 0.182], [11.489, 0.545, 13.488], [2.039, 3.497, 6.279], [12.415, 12.939, 10.299], [9.091, 11.459, 0.496], [3.643, 2.511, 1.247], [1.08, 13.935, 0.854], [7.686, 2.034, 5.754], [10.116, 7.564, 9.699], [2.783, 5.894, 13.521], [11.754, 8.212, 14.144], [10.114, 8.646, 3.012]]}}, "run_times": ["melt and quench on a learned NEP in LAMMPS, and an anneal on PET-MAD-S 1.6, 6 runs (100 atoms): 914 to 1,290 s each on 4 vCPUs (AMD EPYC).", "r²SCAN+rVV10 relaxation in VASP, 4 runs (100 atoms): 641 to 1,529 s each on 16 vCPUs (AMD EPYC, Intel Xeon).", "a step, with no result, 2 runs: 86 to 132 s each on 16 vCPUs (AMD EPYC, Intel Xeon).", "r²SCAN+rVV10 elastic constants in VASP, 4 runs (100 atoms): 896 to 1,518 s each on 16 vCPUs (AMD EPYC, Intel Xeon).", "HSE06 levels in VASP, 2 runs (100 atoms): 193 to 224 s each on 16 vCPUs (Intel Xeon).", "r²SCAN optical spectrum in VASP, 2 runs (100 atoms): 724 to 794 s each on 16 vCPUs (AMD EPYC)."]}